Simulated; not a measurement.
{"formula": "BaCu4Al8", "space_group": "I4/mmm", "property": "electric field gradients and quadrupole couplings", "method": {"name": "r²SCAN", "program": "dft", "known_error": "In our tests on 74 crystals, 83 quadrupole couplings of various elements lay typically 10% from the measured ones, and within 25% four times in five, though small ones can be far off."}, "notes": ["The gradients are for atoms at rest. Vzz is the tensor's principal value of largest size. A coupling is the size of eQVzz/h, for the isotope's tabulated quadrupole moment Q (Stone, IAEA, INDC(NDS)-0833, 2021). A site's number counts its element's sites in the structure's order."], "caution": "Some of these results are doubtful; see the notes after them.", "structure": {"cell": {"a": 8.984, "c": 5.164}, "sites": [["Ba", "2a", 0, 0, 0], ["Cu", "8f", 0.25, 0.25, 0.25], ["Al", "8i", 0.3516, 0, 0], ["Al", "8j", 0.2725, 0.5, 0]], "relaxed_in": "r²SCAN", "starting_structure": "a calculated one, made by putting other elements into a structure from the Materials Project or the Crystallography Open Database and relaxing it with the learned potential PET-OMat"}, "values": {"sites": {"Ba": {"Vzz_1e21_V_per_m2": 2.52, "asymmetry": 0.0, "isotope": "137Ba", "quadrupole_coupling_size_MHz": 14.4, "highest_NQR_line_MHz": 7.2}, "Cu": {"Vzz_1e21_V_per_m2": -2.1, "asymmetry": 0.66, "Vzz_axis": "at 30° to its shortest bond (to Cu)", "isotope": "63Cu", "quadrupole_coupling_size_MHz": 11.2, "highest_NQR_line_MHz": 5.98}, "Al1": {"Vzz_1e21_V_per_m2": 1.23, "asymmetry": 0.61, "isotope": "27Al", "quadrupole_coupling_size_MHz": 4.37, "highest_NQR_line_MHz": 1.23}, "Al2": {"Vzz_1e21_V_per_m2": 1.43, "asymmetry": 0.2, "isotope": "27Al", "quadrupole_coupling_size_MHz": 5.07, "highest_NQR_line_MHz": 1.51}}}, "ground_state": {"method": "r²SCAN", "program": "dft", "energy_above_hull_meV_per_atom": 61, "magnetic_order": "none"}, "notes_on_the_results": {"notes": ["By Löwdin's projections, Cu's d orbitals hold 9.70 electrons, and dxy + dx²−y² − (dxz + dyz)/2 − dz² is −0.04, with z along the axis of Vzz. These counts move charge from anions to cations, so they compare only between sites with like neighbours, and to about 0.03 electron. A positive imbalance makes Vzz more positive, but uneven p orbitals, which aren't counted, often outweigh it.", "At Ba, Al1 and Al2, a coarser mesh of k-points may change the gradient by up to a quarter, or by 0.04 × 10²¹ V/m² where it is small."]}, "run_times": {"this_property": ["r²SCAN single point with electric field gradients (13 atoms, 1,029 k-points): 11 s on 16 vCPUs (AMD EPYC).", "r²SCAN single point with electric field gradients (13 atoms, 500 k-points): 21 s on 4 vCPUs (AMD EPYC).", "r²SCAN single point (13 atoms, 500 k-points): 28 s on 4 vCPUs (AMD EPYC).", "Together these used 6.2 vCPU-minutes."]}}